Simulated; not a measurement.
{"formula": "CuNbF6", "space_group": "P-31c", "property": "relaxed structure and formation energy", "method": {"name": "r²SCAN", "program": "dft", "known_error": "On oxides and halides in our tests, it missed measured formation enthalpies by 0.07 eV per atom and volumes by 1% on average. Its competing phases and elements may have used any of our builds. Put on one zero, their energies agreed within 0.13 meV per atom in nine of ten, but about one magnetic run in fifty ended in another state."}, "notes": ["A learned potential took the relaxation's first steps, and DFT finished it. No distortion of lower symmetry was looked for, except any that an order of spins or orbitals brings, so the crystal may be unstable against one.", "The hull is built from a list of measured and predicted phases of these elements, in the same method. Most of those were relaxed by a learned potential and then loosely by DFT, which in a few left the potential's cell as it was.", "In our tests the cohesive energies of 22 transition metals missed by 0.4 eV per atom on average, and a compound carries its elements' errors in proportion.", "The formation energy is relative to fcc Cu, bcc Nb and F₂ molecules.", "r²SCAN puts Cu's and Ag's filled d levels too high, so such a compound's gap is typically 1 to 2 eV too narrow, and can close."], "values": {"formation_energy_eV_per_atom": -2.819, "energy_above_hull_meV_per_atom": 28, "cohesive_energy_eV_per_atom": 4.77, "band_gap_eV": 0.89, "gap_is_direct": true, "least_direct_gap_eV": 0.89, "density_g_per_cm3": 4.13, "volume_Å3_per_atom": 13.58, "magnetic_order": "none", "dimensions_of_bonding": 3, "is_polar": false, "nearest_neighbours_Å": {"Nb–F": 1.92, "Cu–F": 2.14}, "neighbours": {"Cu": "6 F at 2.14 Å [CuF₆ octahedron, angles 87 to 99°]", "Nb": "6 F at 1.92 Å [NbF₆ octahedron]", "F": "1 Nb at 1.92 Å and 1 Cu at 2.14 Å (Nb–F–Cu 139°)"}, "shortest_distances_of_other_pairs_Å": {"Cu–Nb": 3.81}, "lowest_mixture_of_other_formulas": [{"formula": "NbF5", "space_group": "C2/m", "share_of_atoms": 0.75, "formation_energy_eV_per_atom": -3.339, "structure_is_from": "the Materials Project"}, {"formula": "CuF2", "space_group": "P2_1/c", "share_of_atoms": 0.188, "formation_energy_eV_per_atom": -1.833, "structure_is_from": "the Materials Project"}, {"formula": "Cu", "share_of_atoms": 0.062}], "energy_above_that_mixture_meV_per_atom": 28}, "structure": {"cell": {"a": 5.087, "c": 9.7}, "sites": [["Cu", "2c", "1/3", "2/3", 0.25], ["Nb", "2b", 0, 0, 0], ["F", "12i", 0.0195, 0.3159, 0.1159]], "relaxed_in": "r²SCAN", "before_relaxation": {"source": "a calculated one from the Alexandria database", "space_group": "P-31c", "cell": {"a": 5.221, "c": 9.859}, "sites": [["Cu", "2c", "1/3", "2/3", 0.25], ["Nb", "2b", 0, 0, 0], ["F", "12i", 0.0285, 0.3178, 0.116]]}}, "notes_on_the_results": {"notes": ["Through its 6 F, Cu shares corners with 6 Nb. Through its 6 F, Nb shares corners with 6 Cu.", "Another structure of this formula, one from OQMD in space group Fm-3m, lies 17 meV per atom above the crystal.", "No moments survive from a start with parallel spins.", "The band gap is direct, at M. The valence bands are as high at a point near k = (0.67, −0.33, 0.33), to within 0.01 eV. Here k is in the reciprocal axes of the conventional cell."]}, "run_times": {"relaxation_and_ground_state": ["The learned potential PET-MAD, first guess at the structure, which DFT may not use (16 atoms): 14 s on 4 vCPUs (AMD EPYC).", "r²SCAN single point, 2 runs (16 atoms): 11 s (48 k-points, spin-polarised) and 15 s (256 k-points) on 4 vCPUs (AMD EPYC).", "r²SCAN relaxation (16 atoms, 108 k-points, 6 steps): 8 s on 16 vCPUs (AMD EPYC).", "r²SCAN single point with band energies (16 atoms, 144 k-points, bands at 72 k-points): 5 s on 16 vCPUs (AMD EPYC).", "r²SCAN single point with band energies (16 atoms, 144 k-points, bands at 34 k-points): 14 s on 4 vCPUs (AMD EPYC).", "Together these used 7.1 vCPU-minutes."]}}